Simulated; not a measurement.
{"formula": "Bi2OSe2", "space_group": "Cmc2_1", "property": "spin–orbit splittings at the band edges", "method": {"name": "r²SCAN with spin–orbit coupling", "program": "dft", "known_error": "In our tests on 11 semiconductors with no atom heavier than tellurium, r²SCAN's split-off energies were typically 5% under the measured ones (in Carrier and Wei, arXiv:cond-mat/0403409), while its gaps are usually too narrow, and its spin splittings have had only one test against measurement (Sakano et al., arXiv:1205.3005)."}, "notes": ["The bands, and so the gap, were made self-consistent with spin–orbit coupling, with no atom moved.", "Coordinates of k are in the reciprocal axes of the conventional cell.", "The remaining notes are on the crystal's structure and ground state.", "Without spin–orbit coupling, the gap in r²SCAN+rVV10 of a compound of Pb, Bi or Po can be far wider than the real one, as it is in PbTe and Bi₂Te₃.", "With spin–orbit coupling a gap in r²SCAN+rVV10 is usually too narrow, so it needn't be nearer the real one than the gap without."], "caution": "The crystal's structure or ground state is in some doubt; see the notes after the results.", "values": {"r²SCAN_gap_without_the_coupling_eV": 1.34, "r²SCAN_gap_with_the_coupling_eV": 0.6, "valence_top_at": "near k = (0.35, 0.98, 0)", "conduction_bottom_at": "near k = (0, 0.58, 0)", "valence_spin_splitting_meV": 41, "conduction_spin_splitting_meV": 730}, "structure": {"cell": {"a": 3.993, "b": 15.716, "c": 7.801}, "sites": [["Bi", "4a", 0, 0.0568, 0], ["Bi", "4a", 0, 0.3316, 0.1551], ["O", "4a", 0, 0.1012, 0.7345], ["Se", "4a", 0, 0.2946, 0.5158], ["Se", "4a", 0, 0.4493, 0.8673]], "relaxed_in": "r²SCAN+rVV10", "starting_structure": "a calculated one from the Alexandria database"}, "ground_state": {"method": "r²SCAN+rVV10", "program": "dft", "energy_above_hull_meV_per_atom": 70, "magnetic_order": "none"}, "notes_on_the_results": {"notes": ["Without the coupling, neither edge is a threefold level that lies clear of the other bands, so no split-off energy is given.", "Spins at the valence edge: the band's two branches lie 41 meV apart, with their spins along [0 1 0]. The edge is a valley away from the k-points at which time reversal makes them meet, so it has no linear coefficient. Of such points the band comes nearest to the edge at Γ, 267 meV lower, near which its branches part by 2αk, with α of 0.22 eV Å along [0 1 0], 0.10 along [1 0 0], and next to nothing at right angles to both.", "Spins at the conduction edge: the band's two branches lie 725 meV apart. The edge lies 0.167 Å⁻¹ from the zone-boundary point k = (0, 1, 0), where time reversal makes them meet, and 372 meV lower than the band there. The mean of the two branches is lower at the edge too, and without the coupling the edge already lies 0.15 Å⁻¹ from that point. So it has been moved by something besides the splitting, and no linear coefficient describes it. Close to that point the band's branches part by 2αk, with α of 3.00 eV Å along [0 1 0], 0.84 along [1 0 0], and next to nothing at right angles to both, which doesn't count as the edge's.", "The remaining notes are on the crystal's structure and ground state.", "Another structure of this formula, one from the Materials Project in space group P4/nmm, lies 37 meV per atom below the crystal."]}, "run_times": {"this_property": ["r²SCAN single point, 2 runs (10 atoms): 11 s (40 k-points) and 24 s (160 k-points) on 4 vCPUs (AMD EPYC).", "r²SCAN single point with band energies, 2 runs (10 atoms, 40 k-points): 15 s (bands at 16 k-points) and 35 s (bands at 88 k-points) on 4 vCPUs (AMD EPYC).", "r²SCAN+SOC single point with band energies (10 atoms, 40 k-points, with a search for the band edges over many further k-points): 45 s on 16 vCPUs (AMD EPYC).", "Together these used 18 vCPU-minutes."]}}